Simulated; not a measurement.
{"formula": "InSb", "space_group": "F-43m", "property": "a calculation that gave no result", "of": "a U for most anions' p and metals' d shells, and the gap", "method": {"name": "ACBN0, starting from the crystal as relaxed in r²SCAN+rVV10", "program": "Octopus 16.4", "in_general": "ACBN0 gives most anions' p shells and most metals' filled or filling d shells a U, from their Hartree–Fock energy, self-consistently in PBEsol without spin–orbit coupling. Its orbitals aren't orthogonalised, which can change gaps by 1 eV. A magnet starts from its ground state's order, and its orbitals' states aren't searched. On 67 crystals, four magnetic, our tests missed measured gaps by 0.5 eV on average, and by up to 2.4. Our own scripts read the gaps from them."}, "notes": ["Its times may leave out other runs that it had begun."], "structure": {"cell": {"a": 6.522}, "sites": [["In", "4a", 0, 0, 0], ["Sb", "4c", 0.25, 0.25, 0.25]], "relaxed_in": "r²SCAN+rVV10", "starting_structure": "a measured one from the Crystallography Open Database"}, "notes_on_the_results": {"notes": ["With ACBN0's U's the electrons did not reach self-consistency."]}, "run_times": {"this_calculation": ["Octopus, PBEsol ACBN0 self-consistent DFT+U ground state, with its SCF unconverged (2 atoms, 4×4×4 k-mesh, 28×28×28 real-space grid): 8.0 min on 16 vCPUs (AMD EPYC)."]}}